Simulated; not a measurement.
{"formula": "Li2NpBr6", "space_group": "P-31m", "property": "magnetic ground state among collinear orders", "method": {"name": "r²SCAN+rVV10", "program": "dft", "known_error": "On compounds of Ce, Yb and the actinides in our tests, it told rightly whether a magnet has a net moment or is an antiferromagnet in 29 of 41, and gave moments to 30 of 43 that have no magnetic order."}, "notes": ["The moments are spins alone, and a site's is that within a sphere whose radius is about 0.4 of its atom's shortest bond.", "A partly filled 5f shell has several states in r²SCAN, and a calculation can end in one that is up to 0.1 eV per atom above the lowest, with another gap and another ranking of the magnetic orders.", "The moments on neptunium are the spins alone, without the orbital moment, which opposes the spin and is usually as large or larger. The real moments on neptunium, and their order, may be quite different, or they may vanish.", "r²SCAN puts the filled 5f levels of neptunium too high and the empty ones too low, so the real gap may be much wider than r²SCAN's, as it was by 1.5 to 2 eV in our tests of three dioxides."], "caution": "Some of these results are doubtful; see the notes after them.", "structure": {"cell": {"a": 6.815, "c": 6.298}, "sites": [["Li", "2c", "1/3", "2/3", 0], ["Np", "1a", 0, 0, 0], ["Br", "6k", 0.3363, 0, 0.2456]], "relaxed_in": "r²SCAN+rVV10", "starting_structure": "a calculated one, made by putting other elements into a structure from the Materials Project or the Crystallography Open Database and relaxing it with the learned potential PET-OMat"}, "values": {"magnetic_order": "antiferromagnetic", "kind_of_order_is_decided_in_this_method": true, "net_moment_μB_per_formula_unit": 0.0, "site_moments_μB": {"Np": [2.97, -2.97]}, "list_of_orders": [{"order": "the ground state's order (spins opposed in all of the Np–Np pairs at 6.30 Å and none at 6.82 Å)", "energy_meV_per_magnetic_atom": -0.5}, {"order": "spins opposed in none of the Np–Np pairs at 6.30 Å and 2/3 at 6.82 Å", "energy_meV_per_magnetic_atom": -0.4}, {"order": "spins opposed in all of the Np–Np pairs at 6.30 Å and 2/3 at 6.82 Å", "energy_meV_per_magnetic_atom": -0.4}, {"order": "parallel spins", "energy_meV_per_magnetic_atom": 0}]}, "ground_state": {"method": "r²SCAN+rVV10", "program": "dft", "energy_above_hull_meV_per_atom": null}, "notes_on_the_results": {"notes": ["By their coarse meshes of k-points, the list's energies can be several meV off.", "The lowest orders that were compared lie within 1 meV per magnetic atom of each other, so in this method the crystal would order only below about 10 K, if at all, unless other pairs of spins couple more strongly.", "Spins are opposed in all of the Np–Np pairs at 6.30 Å and in none at 6.82 Å. The spins form alternating (001) layers, 6.3 Å apart. With its spins parallel, the net moment is 3.00 μB per formula unit, which counts the spin outside the spheres too.", "This is the lowest state found from five collinear starts. The list's distances and energies, per Np, are from rougher runs with fewer k-points, on the structure relaxed from parallel spins. With the full k-points, and relaxed only where that promised a gain, this state lies 0.5 meV per Np below parallel spins. Relaxing this order promised next to no gain, so its structure is the one to which the parallel start relaxed. The list leaves out the state without moments, which lies at +2516.", "The gap can differ in other magnetic orders that lie close in energy.", "The f electrons can settle in several states here, and a plain start needn't reach the lowest. So after a first relaxation and search of the magnetic orders, the DFT code searched for it, on coarse settings and with no symmetry imposed. The r²SCAN+rVV10 structure and order were then found again, starting from that search's orbitals. A lower state may still exist, as in a larger cell. The starts and orders that this record tells of are the second search's. Each search of the orbitals was also tried with a negligible U, of 10⁻⁶ eV, which can change where it ends. The crystal isn't compared with competing phases, since their orbitals weren't searched in that way. The ground state wasn't run with spin–orbit coupling."]}}